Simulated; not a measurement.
{"formula": "Na2USe3", "space_group": "C2/m", "property": "relaxed structure and formation energy", "method": {"name": "r²SCAN+rVV10", "program": "dft", "known_error": "On compounds of Pa to Cm in our tests, with or without rVV10, it missed over 50 measured formation enthalpies by 0.07 to 0.08 eV per atom and 147 volumes by 2.2% on average. Its competing phases and elements may have used any of our builds. Put on one zero, their energies agreed within 0.13 meV per atom in nine of ten, but about one magnetic run in fifty ended in another state."}, "notes": ["A learned potential took the relaxation's first steps, and DFT finished it. No distortion of lower symmetry was looked for, except any that an order of spins or orbitals brings, so the crystal may be unstable against one.", "The values with spin–orbit coupling rest on a further run, with no atom moved and the spins started along c. All the others leave it out. With Pa to Cm we haven't tested the coupling's effect on the formation energy against measurement, and it can differ much between functionals and between programs.", "The hull is built from a list of measured and predicted phases of these elements, in the same method. Most of those were relaxed by a learned potential and then loosely by DFT, which in a few left the potential's cell as it was.", "In our tests the cohesive energies of Th to Cm missed by up to 1 eV per atom.", "A label such as Na1 counts that element's sites, in the structure's order.", "The formation energy is relative to bcc Na, α-U and trigonal Se.", "Our list of phases has no other structure of this formula, so none was compared.", "A partly filled 5f shell has several states in r²SCAN, and a calculation can end in one that is up to 0.1 eV per atom above the lowest, with another gap and another ranking of the magnetic orders.", "The moments on uranium are the spins alone, without the orbital moment, which opposes the spin and is usually as large or larger. The real moments on uranium, and their order, may be quite different, or they may vanish.", "Uranium has no stable isotope, so this crystal is radioactive.", "Its band edges weren't searched for again with spin–orbit coupling, so its gap with that may be too wide. Its two gaps alone don't show whether spin–orbit coupling has inverted the bands.", "r²SCAN+rVV10 can give a metal moments that are too large, or that the real one lacks, and can choose the wrong order."], "caution": "Some of these results are doubtful; see the notes after them.", "values": {"formation_energy_eV_per_atom": -1.532, "energy_above_hull_meV_per_atom": 0, "cohesive_energy_eV_per_atom": 4.26, "band_gap_eV": 0.0, "states_at_fermi_level_per_eV_per_atom": 0.17, "unenhanced_sommerfeld_coefficient_mJ_per_K2_per_mol_of_atoms": 0.41, "density_g_per_cm3": 5.61, "volume_Å3_per_atom": 25.69, "magnetic_order": "antiferromagnetic", "kind_of_order_is_decided_in_this_method": false, "net_moment_μB_per_formula_unit": 0.0, "formation_energy_with_spin_orbit_eV_per_atom": -1.536, "band_gap_with_spin_orbit_eV": 0.14, "dimensions_of_bonding": 3, "is_polar": false, "nearest_neighbours_Å": {"U–Se": 2.83, "Na–Se": 2.91}, "neighbours": {"Na1": "6 Se (2 at 2.91 and 4 at 3.07 Å) [NaSe₆ octahedron, angles 86 to 94°]", "Na2": "6 Se (2 at 3.00 and 4 at 3.01 Å) [NaSe₆ octahedron, angles 86 to 94°]", "Na3": "6 Se (2 at 2.96, 2 at 3.01 and 2 at 3.08 Å) [NaSe₆ octahedron, angles 84 to 97°]", "U": "6 Se (4 at 2.83 and 2 at 2.84 Å) [USe₆ octahedron, angles 85 to 92°]", "Se1": "2 U at 2.84 Å and 4 Na (1 at 2.91, 1 at 3.00 and 2 at 3.01 Å)", "Se2": "2 U at 2.83 Å and 4 Na at 2.96 to 3.08 Å"}, "lowest_mixture_of_other_formulas": [{"formula": "Na3USe4", "space_group": "P2/c", "share_of_atoms": 0.667, "formation_energy_eV_per_atom": -1.425, "structure_is_from": "Alexandria"}, {"formula": "NaUSe2", "space_group": "R-3m", "share_of_atoms": 0.333, "formation_energy_eV_per_atom": -1.559, "structure_is_from": "Alexandria"}], "energy_above_that_mixture_meV_per_atom": -63}, "structure": {"cell": {"a": 7.229, "b": 12.519, "c": 7.231, "beta": 109.56}, "sites": [["Na", "2a", 0, 0, 0], ["Na", "2d", 0, 0.5, 0.5], ["Na", "4g", 0, 0.3399, 0], ["U", "4h", 0, 0.1674, 0.5], ["Se", "4i", 0.2266, 0, 0.7346], ["Se", "8j", 0.2452, 0.1761, 0.2658]], "relaxed_in": "r²SCAN+rVV10", "before_relaxation": {"source": "a calculated one, made by putting other elements into a structure from the Materials Project or the Crystallography Open Database and relaxing it with the learned potential PET-OMat", "space_group": "C2/m", "cell": {"a": 7.306, "b": 12.653, "c": 7.327, "beta": 109.54}, "sites": [["Na", "2a", 0, 0, 0], ["Na", "2d", 0, 0.5, 0.5], ["Na", "4g", 0, 0.341, 0], ["U", "4h", 0, 0.1674, 0.5], ["Se", "4i", 0.2228, 0, 0.7309], ["Se", "8j", 0.2444, 0.1779, 0.2697]]}}, "notes_on_the_results": {"notes": ["The states at the Fermi level are averaged over about 0.1 eV. Its bands overlap so little that this average may be what gives it most of them, so they and the Sommerfeld coefficient are only rough.", "Through their 6 Se, Na1 and Na3 each share edges with 8 Na and 4 U, and corners with 2 Na (Na–Se–Na 174°) and 4 U. Through its 6 Se, Na2 shares edges with 6 Na and 6 U, and corners with 6 Na (Na–Se–Na 174°). Through its 6 Se, U shares edges with 9 Na and 3 U, and corners with 6 Na.", "The relaxed crystal is itself among the listed phases, one built by analogy with a form of Na₂US₃.", "The magnetic order is undecided, since the lowest states are too close to rank with confidence.", "Any gap is under 0.05 eV, as the valence and conduction bands touch or nearly do. They are at most 0.01 eV apart. r²SCAN puts the filled 5f levels of uranium too high and the empty ones too low, which can close a gap.", "Its bands, in r²SCAN+rVV10, touch or overlap only slightly, and that functional can close a real gap."]}, "run_times": {"relaxation_and_ground_state": ["The learned potential PET-OMat, first guess at the structure, which DFT may not use (12 atoms): 8 s on 4 vCPUs (AMD EPYC).", "r²SCAN+rVV10 single point, 5 runs (12 atoms, spin-polarised): from 80 s (36 k-points) to 8.5 min (288 k-points) on 4 vCPUs, summing to 17 min.", "r²SCAN+rVV10 single point (12 atoms, 112 k-points, spin-polarised, light settings): 5 s on one H100 GPU.", "r²SCAN+rVV10 relaxation (12 atoms, 5×5×5 k-mesh, spin-polarised, 6 steps): 30 s on one H100 GPU.", "r²SCAN+rVV10 relaxation (12 atoms, 288 k-points, spin-polarised, 2 steps): 4.4 min on 16 vCPUs (Intel Xeon).", "r²SCAN+rVV10 single point, 7 runs (light settings): from 39 s (12 atoms, 96 k-points, spin-polarised) to 2.2 min (12 atoms, 180 k-points, spin-polarised) on 4 vCPUs, summing to 9.7 min.", "r²SCAN+rVV10 single point, 9 runs (spin-polarised): from 22 s (24 atoms, 72 k-points, light settings) to 88 s (12 atoms, 288 k-points) on 16 vCPUs, summing to 7.2 min.", "r²SCAN+rVV10 single point (24 atoms, 75 k-points, spin-polarised, light settings): 3 s on one H100 GPU.", "r²SCAN+rVV10 single point with band energies, 2 runs (24 atoms, 144 k-points, spin-polarised): 95 s (bands at 20 k-points) and 2.8 min (bands at 133 k-points) on 16 vCPUs (Intel Xeon).", "r²SCAN+rVV10 single point with band energies (24 atoms, 144 k-points, bands at 38 k-points, spin-polarised): 6 s on one H100 GPU.", "r²SCAN+rVV10 single point with density of states (24 atoms, 32 k-points, 256-point k-mesh for the density of states, spin-polarised): 1.7 min on 16 vCPUs (Intel Xeon).", "r²SCAN+rVV10+SOC single point with density of states (24 atoms, 32 k-points, 256-point k-mesh for the density of states): 31 min on 16 vCPUs (Intel Xeon 6975P-C).", "r²SCAN+rVV10+SOC single point with band energies (24 atoms, 32 k-points, bands at 12 k-points): 6 s on one H100 GPU.", "Together these used 15 vCPU-hours and 50 s of an H100."]}}